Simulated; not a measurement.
{"formula": "BiSc5Te4", "space_group": "Immm", "property": "relaxed structure and formation energy", "method": {"name": "r²SCAN+rVV10", "program": "our DFT code", "known_error": "On compounds with a large volume per atom in our tests, it missed measured formation enthalpies by 0.06 eV per atom and volumes by 1.7% on average. Its competing phases and elements may have used any of our builds. Put on one zero, their energies agreed within 0.13 meV per atom in nine of ten, but about one magnetic run in fifty ended in another state."}, "notes": ["A learned potential took the relaxation's first steps, and DFT finished it. No distortion of lower symmetry was looked for, except any that an order of spins or orbitals brings, so the crystal may be unstable against one.", "The values with spin–orbit coupling rest on a further run, with no atom moved. All the others leave it out. In our tests on six compounds, our DFT code and VASP differed by 0.01 eV per atom on average in the coupling's effect on the formation energy.", "The hull is built from a list of measured and predicted phases of these elements, in the same method. Most of those were relaxed by a learned potential and then loosely by DFT, which in a few left the potential's cell as it was.", "In our tests the cohesive energies of 22 transition metals missed by 0.4 eV per atom on average, and a compound carries its elements' errors in proportion.", "Without spin–orbit coupling, which lowers free atoms of Tl, Pb, Bi and Po, the cohesive energy is too high.", "The states at the Fermi level are averaged over about 0.1 eV.", "A label such as Sc1 counts that element's sites, in the structure's order.", "Our list of phases has no other structure of this formula, so none was compared."], "structure": {"cell": {"a": 4.159, "b": 5.881, "c": 20.826}, "sites": [["Bi", "2a", 0, 0, 0], ["Sc", "2d", 0.5, 0, 0.5], ["Sc", "4j", 0.5, 0, 0.1007], ["Sc", "4j", 0.5, 0, 0.3], ["Te", "4i", 0, 0, 0.2006], ["Te", "4i", 0, 0, 0.3997]], "relaxed_in": "r²SCAN+rVV10", "before_relaxation": {"source": "a calculated one from the Alexandria database", "space_group": "Immm", "cell": {"a": 4.189, "b": 5.91, "c": 20.938}, "sites": [["Bi", "2a", 0, 0, 0], ["Sc", "2d", 0.5, 0, 0.5], ["Sc", "4j", 0.5, 0, 0.1013], ["Sc", "4j", 0.5, 0, 0.3004], ["Te", "4i", 0, 0, 0.2009], ["Te", "4i", 0, 0, 0.3999]]}}, "values": {"formation_energy_eV_per_atom": -1.208, "energy_above_hull_meV_per_atom": 61, "cohesive_energy_eV_per_atom": 4.57, "band_gap_eV": 0.0, "states_at_fermi_level_per_eV_per_atom": 0.66, "unenhanced_sommerfeld_coefficient_mJ_per_K2_per_mol_of_atoms": 1.55, "density_g_per_cm3": 6.16, "volume_Å3_per_atom": 25.47, "magnetic_order": "none", "formation_energy_with_spin_orbit_eV_per_atom": -1.196, "band_gap_with_spin_orbit_eV": 0.0, "states_at_fermi_level_with_spin_orbit_per_eV_per_atom": 0.66, "dimensions_of_bonding": 3, "is_polar": false, "nearest_neighbours_Å": {"Sc–Te": 2.93, "Bi–Sc": 2.94}, "neighbours": {"Bi": "6 Sc (2 at 2.94 and 4 at 2.95 Å) [octahedron]", "Sc1": "2 Bi at 2.94 Å and 4 Te at 2.95 Å", "Sc2": "4 Te at 2.94 Å and 2 Bi at 2.95 Å [ScTe₄, with angles of 90 and 180°]", "Sc3": "6 Te (2 at 2.93 and 4 at 2.94 Å) [ScTe₆ octahedron]", "Te1": "6 Sc (2 at 2.93 and 4 at 2.94 Å)", "Te2": "6 Sc (4 at 2.94 and 2 at 2.95 Å)"}, "lowest_mixture_of_other_formulas": [{"formula": "ScTe", "space_group": "P6_3/mmc", "share_of_atoms": 0.6, "formation_energy_eV_per_atom": -1.363, "structure_is_from": "the Materials Project"}, {"formula": "Sc2BiTe", "space_group": "Pbcm", "share_of_atoms": 0.4, "formation_energy_eV_per_atom": -1.129, "structure_is_from": "OQMD"}], "energy_above_that_mixture_meV_per_atom": 61}, "notes_on_the_results": {"notes": ["Through its 4 Te, Sc1 shares edges with 4 Sc, and corners with 12 Sc (Sc–Te–Sc 90 to 180°). Through its 4 Te, Sc2 shares edges with 5 Sc, and corners with 10 Sc (Sc–Te–Sc 90 to 180°). Through its 6 Te, Sc3 shares edges with 12 Sc, and corners with 6 Sc (Sc–Te–Sc 179 to 180°). That count leaves out Bi.", "The formation energy is relative to rhombohedral Bi, hcp Sc (ferromagnetic in r²SCAN+rVV10, unlike the real metal; the moments lower that metal by about 40 meV per Sc atom) and trigonal Te.", "No lower state came from starting with parallel or opposed spins."]}, "run_times": {"relaxation_and_ground_state": ["The learned potential PET-MAD, first guess at the structure, which DFT may not use (10 atoms): 9 s on 4 vCPUs (Intel Xeon).", "Our DFT code, r²SCAN+rVV10 single point, 7 runs: from 7 s (10 atoms, 120 k-points, light settings) to 38 s (20 atoms, 60 k-points, spin-polarised, light settings) on 4 vCPUs, summing to 1.9 min.", "Our DFT code, r²SCAN+rVV10 single point, 3 runs: from 9 s (10 atoms, 336 k-points) to 22 s (20 atoms, 60 k-points, spin-polarised, light settings) on 16 vCPUs, summing to 53 s.", "Our DFT code, r²SCAN+rVV10 single point (20 atoms, 60 k-points, spin-polarised, light settings): 3 s on one H100 GPU.", "Our DFT code, r²SCAN+rVV10 relaxation (10 atoms, 200 k-points, 5 steps): 32 s on 4 vCPUs (Intel Xeon 6975P-C).", "Our DFT code, r²SCAN+rVV10 relaxation (10 atoms, 336 k-points, 4 steps): 14 s on 16 vCPUs (Intel Xeon).", "Our DFT code, r²SCAN+rVV10 single point with band energies (10 atoms, 240 k-points, bands at 185 k-points): 3 s on one H100 GPU.", "Our DFT code, r²SCAN+rVV10 single point with density of states (10 atoms, 100 k-points, 800-point k-mesh for the density of states): 19 s on 16 vCPUs (Intel Xeon).", "Our DFT code, r²SCAN+rVV10+SOC single point with density of states (10 atoms, 100 k-points, 800-point k-mesh for the density of states): 49 s on 16 vCPUs (AMD EPYC).", "Together these used 46 vCPU-minutes and 6 s of an H100."]}}